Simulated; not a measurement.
{"step": "Cu(hfac)(cod)* + H* → Cu(cod)* + Hhfac*", "abbreviations": {"cod": "1,5-cyclooctadiene, C8H12", "Hhfac": "hexafluoroacetylacetone (enol), C5H2O2F6", "hfac": "hexafluoroacetylacetonate, C5HO2F6"}, "face": "η₂-CuAl(001)", "about": "Part of a network of reactions for the thermal atomic layer deposition of CuAl on itself. The slab was cut from the crystal at rev-vdW-DF2's lattice (a = 12.064, b = 4.085, c = 6.914 Å), and is 11.3 Å thick, with its lowest 70% of atoms held and Al and Cu outermost. That cell is monoclinic, with β = 124.9°. In rev-vdW-DF2 it had the lowest surface energy of 43 endings of 6 low-index faces that aren't polar, each in its smallest cell, at chemical potentials midway between those of the film's equilibria with its two neighbouring solids. In rev-vdW-DF2's tests of this slab with Cl, CO and an adatom, a finer k-mesh than the energies' moved an energy of adsorption by up to 0.02 eV (1.6%), a wider cell (where the site was the same) by 0.01 eV (1.1%), and more held layers by 0.05 eV (3.6%), where the percentages are of those energies' mean size. The film is taken to be this form of the crystal, though it may grow in another, or be amorphous.", "method": "Plane-wave PAW DFT in our DFT code. rev-vdW-DF2 made the structures and vibrations, from starts that learned potentials proposed, and r²SCAN+rVV10, optB88-vdW and RPBE are single points on those structures. optB88-vdW is close kin to rev-vdW-DF2, so their agreement shows little, and RPBE has no dispersion, so it binds large fragments too weakly. A star marks what is adsorbed. Each fragment is alone in its cell on a clean face, where a film that grows is crowded and rough. Energies are electronic, with no zero-point energy unless they say so. The slab is Al72Cu66, with its lowest 96 atoms held, in a cell of 1.48 nm² by 30 Å, with a dipole correction. Its k-mesh is 2×2 shifted for structures and 3×3 shifted for energies, which are extrapolated from a Gaussian smearing of 0.2 eV. Each energy had a search for lower electronic states. rev-vdW-DF2's also tested for a magnet, and the other methods have spin only where it found one. Wavenumbers are with the slab held still, so by the reduced mass the stretch of a bond to one of its atoms is too low, by up to about half where that atom is much the lighter. Reactants and products are each at their lowest found, and apart, from runs that aren't among those timed here. For a metal complex that any cycle doses, a whole silane, H2, O2, O3 and N2O, that is only among the forms in which it lands from the gas. Atoms count as bonded within 1.22 times the sum of their covalent radii plus 0.1 Å, and hollows of different stacking aren't told apart.", "search": "The learned potential PET-MAD began 64 scans, and refined the lowest. Another learned potential climbed from 32 copies of the lowest tops. DFT tried 2 of the lowest paths, and a lower one may exist. Moves between sites and conformers are taken to be faster than the step. One calculator jumped between all these structures, which is the likely cause of any warning on its trajectory's energy.", "known_errors": ["Against 15 barriers of small molecules on Ru, Rh, Ir and NiAl, derived from measurements (three are those of functionals that match molecular beams, one of them RPBE), the mean absolute error was 0.41 eV (46% of the mean size) in rev-vdW-DF2, 0.50 (55%) in r²SCAN+rVV10, 0.35 (39%) in optB88-vdW and 0.16 (18%) in RPBE. On average rev-vdW-DF2 put the 7 from the gas 0.56 eV (77%) too low, the 5 splittings on the surface 0.29 eV (31%) too low and the 3 recombinations 0.28 eV (22%) too high. In rev-vdW-DF2, 29 differences between them of over 0.2 eV (0.87 on average) were 58% off, and 86% had the right sign. So rev-vdW-DF2 missed our pass mark (0.2 eV and 25%, with differences under 50% off and 85% right in sign). RPBE met it. Trends between faces are barely tested. No measured case had a halogen, a precursor or a large ligand, or was on Mo or a silicide.", "In all 26 whole reactions that were checked against tabulated enthalpies (of metal halides, carbonyls and RuO₄), all four methods put the way from the gaseous precursor to the film too far uphill, by a mean 1.6 to 1.9 eV a molecule (47% to 57% of the mean size). Their spread doesn't show this error, and how it's shared among the steps is unknown.", "A random 162 steps were searched again on PET-MAD alone, about three times as hard and from another seed. In rev-vdW-DF2 its top was over 0.1 eV lower (about 14% of a typical barrier) in 24, and that much higher in 11. Only 10 of the lower ones were converged saddles that lead to the products, and those were at most 0.5 eV lower.", "As a test of the program alone, VASP made r²SCAN+rVV10 single points on the same structures for 1099 steps of smaller fragments without spin. Its barriers differed from our DFT code's by a mean 0.004 eV (0.6% of their mean size), and by at most 0.03."], "outcome": "On the lowest proposed path DFT couldn't converge this step's saddle, so the barrier is only an estimate, which may be too high or too low. The top is no stationary point: DFT relaxed it with its reacting coordinates held where PET-MAD's path was highest, and with springs on any other bond within the adsorbate that was about to part. Its distances from the slab were held too, as a first relaxation slid away from that point or was otherwise unsound. ", "reaction_energy_eV": {"rev-vdW-DF2": -0.47, "r²SCAN+rVV10": -0.56, "optB88-vdW": -0.18, "RPBE": -0.17, "range": "0.39 eV, 113% of their mean size (0.38 eV without RPBE)", "signs": "agree"}, "in_rev-vdW-DF2": {"apart": {"Cu(hfac)(cod)*": "Cu to 1 Al; O to 1 Al (×2); C to 1 Al", "H*": "H to 1 Al", "Cu(cod)*": "Cu to 3 Al and 2 Cu; C to 1 Al (×2)", "Hhfac*": "O to 1 Al (×2); C to 1 Al"}, "at_the_top": {"bonds_to_the_slab_Å": {"Cu1–Al(s)": [2.4, 2.41], "Cu1–Cu(s)": [2.65, 2.68], "O22–Al(s)": [2.01], "C26–Al(s)": [2.05], "O27–Al(s)": [1.78, 2.16]}, "own_bonds_Å": {"Cu1–C2": 2.22, "Cu1–C4": 2.27, "C2–C4": 1.38, "C4–C6": 1.51, "C6–C9": 1.54, "Cu1–C12": 2.23, "C9–C12": 1.5, "Cu1–C14": 2.28, "C12–C14": 1.38, "C14–C16": 1.51, "C2–C19": 1.5, "C16–C19": 1.54, "O22–C23": 1.42, "C23–C24": 1.35, "C24–C26": 1.45, "C26–O27": 1.4, "C26–C28": 1.51, "C28–F29": 1.37, "C28–F30": 1.37, "C28–F31": 1.36, "C23–C32": 1.49, "C32–F33": 1.34, "C32–F34": 1.37, "C32–F35": 1.38}, "bader_charge_e": -2.25, "bader_charges_e": {"Cu1": -0.35, "C2": -0.1, "C4": -0.11, "C6": 0.05, "C9": 0.05, "C12": -0.1, "C14": -0.1, "C16": 0.06, "C19": 0.05, "O22": -1.23, "C23": 0.39, "C24": 0.03, "C26": 0.14, "O27": -1.42, "C28": 1.68, "F29": -0.66, "F30": -0.63, "F31": -0.64, "C32": 1.7, "F33": -0.63, "F34": -0.64, "F35": -0.63}, "work_function_eV": {"clean": 4.1, "with_it": 3.54}, "d_band_centre_of_the_bonded_atoms_when_clean_eV": -3.42, "largest_move_of_a_slab_atom_Å": 0.62, "wavenumbers_cm-1": "434i 154i 28 31 36 37 44 47 53 57 73 79 91 93 107 139 151 161 168 181 189 211 223 226 267 281 291 295 306 338 345 366 394 418 459 463 472 499 502 546 586 588 600 644 655 674 696 712 720 771 783 812 840 842 849 867 875 919 929 957 965 972 985 996 997 1028 1056 1072 1079 1110 1140 1145 1168 1176 1183 1207 1213 1226 1244 1271 1289 1297 1298 1329 1338 1371 1375 1411 1415 1440 1472 1526 1542 1632 2884 2885 2948 2956 2959 2964 2982 2993 3003 3025 3034 3041 3082 3792"}}, "notes": ["Cu(hfac)(cod)* is taken as it lands from the gas, with no full bond from its Cu to the slab. A form with one may be much lower, and may be the one in which it lands on another face.", "Whatever has over nine atoms other than H is in a wider cell than the rest. Each energy is taken against its own cell's clean slab."], "run_times": ["a search for a fragment's poses with the learned potential PET-MAD (173 atoms): 3,323 s on 16 vCPUs (Intel Xeon).", "a search for a step's saddles with the learned potential PET-MAD (174 atoms): 7,375 s on 16 vCPUs (Intel Xeon).", "rev-vdW-DF2 search for a saddle and its ends in our DFT code, with the learned potential PET-MAD choosing the steps (174 atoms): 14,149 s on 16 vCPUs (Intel Xeon).", "rev-vdW-DF2 relaxation of a slab in our DFT code (138 atoms): 83 s on 16 vCPUs (AMD EPYC).", "rev-vdW-DF2 single point on a slab in our DFT code, with a search for lower electronic states, 2 runs (138 atoms): 58 to 892 s each on 16 vCPUs (AMD EPYC, Intel Xeon).", "r²SCAN+rVV10 single point on a slab in our DFT code, with a search for lower electronic states, 2 runs (138 to 174 atoms): 311 to 589 s each on 16 vCPUs (AMD EPYC, Intel Xeon).", "optB88-vdW single point on a slab in our DFT code, with a search for lower electronic states, 2 runs (138 to 174 atoms): 182 to 238 s each on 16 vCPUs (Intel Xeon).", "RPBE single point on a slab in our DFT code, with a search for lower electronic states, 2 runs (138 to 174 atoms): 82 to 166 s each on 16 vCPUs (AMD EPYC, Intel Xeon).", "searches for saddles and their ends with a learned potential, and not DFT (174 atoms): 23 s on one shared H100.", "rev-vdW-DF2 relaxation of a held top in our DFT code, with the learned potential PET-MAD choosing the steps (174 atoms): 134 s on 16 vCPUs (AMD EPYC).", "a run of our DFT code that needed more memory (174 atoms): 1,875 s on 16 vCPUs (Intel Xeon).", "rev-vdW-DF2 single point on a slab in our DFT code, with a search for lower electronic states (174 atoms): 399 s on 32 vCPUs (AMD EPYC).", "rev-vdW-DF2 force constants of an adsorbate by finite differences in our DFT code, 6 runs (174 atoms): 1,229 to 4,248 s each on 16 vCPUs (AMD EPYC, Intel Xeon)."]}